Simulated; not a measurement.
{"formula": "Cs3KZn2F9", "space_group": "P-3m1", "property": "magnetic ordering temperature, exchange couplings and magnons", "method": {"name": "r²SCAN linear response, with a classical Monte Carlo", "program": "The DFT code and UppASD 6.0.2", "known_error": "Our tests had too few crystals with such spins to give its error, but a weak ferromagnet's temperature can be over ten times too high."}, "notes": ["These values belong to the calculated collinear order, which may well not be the real one, and another order would have others.", "The spins are turned slightly, with all the electrons free to relax, and the energy is mapped on E = −Σ J e·e over pairs of unit vectors, so a positive J favours parallel spins.", "The response is on a k-mesh of 448 points, with 162 empty bands and a smearing of 0.1 eV.", "The Curie–Weiss temperature is much rougher than an ordering temperature, and can have the wrong sign where couplings compete.", "An element's sites are numbered as they come in the structure.", "The remaining notes are on the crystal's structure and ground state.", "Without a U, r²SCAN can turn an insulating oxide or halide with moments into a metal.", "r²SCAN can give a metal moments that are too large, or that the real one lacks, and can choose the wrong order."], "caution": "Some of these results are doubtful; see the notes after them.", "values": {"curie_temperature_K": null}, "structure": {"cell": {"a": 6.17, "c": 7.712}, "sites": [["Cs", "1a", 0, 0, 0], ["Cs", "2d", "1/3", "2/3", 0.3409], ["K", "1b", 0, 0, 0.5], ["Zn", "2d", "1/3", "2/3", 0.8528], ["F", "3e", 0.5, 0, 0], ["F", "6i", 0.1854, 0.8146, 0.7067]], "relaxed_in": "r²SCAN", "starting_structure": "a calculated one from the Alexandria database"}, "ground_state": {"method": "r²SCAN", "program": "dft", "energy_above_hull_meV_per_atom": 19, "magnetic_order": "ferromagnetic", "kind_of_order_is_decided_in_this_method": false}, "notes_on_the_results": {"notes": ["None of the figures below is given as a value, since its spins lie on molecules or small clusters, whose atoms turn together, and the model takes each atom for a spin of its own.", "An oxide or a halide without a gap is often a false metal, whose couplings can be far from the real crystal's.", "In this calculation it is a metal. Its spins are Zn 0.26, F1 0.06 and F2 0.05 μB, with what they induce around them.", "The chief couplings in meV, each with the first atom's number of such neighbours: Zn–F2 +16.7 (3 at 1.94 Å), +1.9 (3 at 6.16 Å); Zn–F1 +14.4 (3 at 2.11 Å); F2–F2 −0.13 (2 at 2.74 Å), +0.08 (2 at 3.43 Å), +0.32 (1 at 5.09 Å); F1–F2 −0.18 (4 at 2.82 Å), +4.5 (2 at 4.05 Å); F1–F1 −0.23 (4 at 3.08 Å); Zn–Zn +7.3 (3 at 4.22 Å).", "All of one atom's couplings add up to: Zn +120, F1 +35.6, F2 +23.5 meV. The model fades them out between 7 and 14 Å, and each sum is of the faded ones, though the chief couplings are given whole.", "In the model this order is stable against every small turn, so no spiral, canting or other order lies lower.", "In a classical Monte Carlo (UppASD) it orders at 92 K, against 238 K in mean field. Moments this small change their size as they turn, which the model leaves out, so the temperatures may be wrong by a factor of two or more. The Curie–Weiss temperature is +206 K.", "Magnons, by UppASD's linear spin-wave theory without anisotropy: their band is 1660 meV wide, and the stiffness D of ħω = Dq² is 466 meV Å², the geometric mean of three principal values that run from 180 to 750. That is an exchange stiffness A of 0.73 pJ/m. The higher magnons would be broadened by the electrons' spin flips. The model holds these small moments at a fixed size, so its magnons may be far off.", "The remaining notes are on the crystal's structure and ground state.", "The magnetic order is undecided, since a rougher run with opposed spins, which are slight within the atomic spheres, ended near or below parallel spins and wasn't followed up.", "The ground state's Fermi level lies about 0.1 eV below a gap of about 5.8 eV, with 1 hole between them for every 15 atoms."]}, "run_times": {"this_property": ["r²SCAN single point (15 atoms, 72 k-points, spin-polarised, light settings): 16 s on 4 vCPUs (Intel Xeon).", "r²SCAN single point with exchange couplings (15 atoms, 448 k-points, spin-polarised): 61 min on 16 vCPUs (Intel Xeon).", "UppASD, classical Heisenberg Monte Carlo temperature scan with the model's ground state and spin waves (11 spins and 2,783 couplings per cell, supercells of some thousands of spins): 22 s on 16 vCPUs (Intel Xeon).", "Together these used 16 vCPU-hours."]}}